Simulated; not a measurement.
{"formula": "YGa3Al2", "space_group": "C2/c", "property": "relaxed structure and formation energy", "method": {"name": "r²SCAN", "program": "dft", "known_error": "On alloys and other crystals with few anions or none in our tests, it missed measured formation enthalpies by 0.05 eV per atom and volumes by 1.5% on average. Its competing phases and elements may have used any of our builds. Put on one zero, their energies agreed within 0.13 meV per atom in nine of ten, but about one magnetic run in fifty ended in another state."}, "notes": ["A learned potential took the relaxation's first steps, and DFT finished it. No distortion of lower symmetry was looked for, except any that an order of spins or orbitals brings, so the crystal may be unstable against one.", "The hull is built from a list of measured and predicted phases of these elements, in the same method. Most of those were relaxed by a learned potential and then loosely by DFT, which in a few left the potential's cell as it was.", "In our tests the cohesive energies of 22 transition metals missed by 0.4 eV per atom on average, and a compound carries its elements' errors in proportion.", "The states at the Fermi level are averaged over about 0.1 eV.", "A label such as Ga1 counts that element's sites, in the structure's order.", "The formation energy is relative to hcp Y (ferromagnetic in r²SCAN, unlike the real metal; the moments lower that metal by about 40 meV per Y atom), α-Ga and fcc Al.", "Our list of phases has no other structure of this formula, so none was compared."], "values": {"formation_energy_eV_per_atom": -0.298, "energy_above_hull_meV_per_atom": 95, "cohesive_energy_eV_per_atom": 3.6, "band_gap_eV": 0.0, "states_at_fermi_level_per_eV_per_atom": 0.25, "unenhanced_sommerfeld_coefficient_mJ_per_K2_per_mol_of_atoms": 0.58, "density_g_per_cm3": 5.11, "volume_Å3_per_atom": 19.05, "magnetic_order": "none", "dimensions_of_bonding": 3, "is_polar": false, "nearest_neighbours_Å": {"Ga–Ga": 2.54, "Ga–Al": 2.61, "Y–Ga": 3.01}, "neighbours": {"Y": "10 Ga at 3.01 to 3.35 Å and 4 Al (2 at 3.19 and 2 at 3.38 Å)", "Ga1": "4 Ga at 2.56 Å and 4 Y (2 at 3.01 and 2 at 3.15 Å)", "Ga2": "3 Ga (1 at 2.54 and 2 at 2.56 Å), 3 Al (1 at 2.61, 1 at 2.80 and 1 at 3.15 Å) and 3 Y (1 at 3.19, 1 at 3.30 and 1 at 3.35 Å)", "Al": "3 Ga (1 at 2.61, 1 at 2.80 and 1 at 3.15 Å), 5 Al at 2.73 to 2.90 Å and 2 Y at 3.19 and 3.38 Å"}, "lowest_mixture_of_other_formulas": [{"formula": "Y3Ga8", "space_group": "C2/m", "share_of_atoms": 0.55, "formation_energy_eV_per_atom": -0.64, "structure_is_by_analogy": true}, {"formula": "Al", "share_of_atoms": 0.333}, {"formula": "YGa6", "space_group": "P4/nbm", "share_of_atoms": 0.117, "formation_energy_eV_per_atom": -0.345, "structure_is_from": "the Materials Project"}], "energy_above_that_mixture_meV_per_atom": 95}, "structure": {"cell": {"a": 5.535, "b": 16.128, "c": 5.474, "beta": 110.68}, "sites": [["Y", "4e", 0, 0.165, 0.25], ["Ga", "4e", 0, 0.7389, 0.25], ["Ga", "8f", 0.1711, 0.3574, 0.1446], ["Al", "8f", 0.2407, 0.5005, 0.4513]], "relaxed_in": "r²SCAN", "before_relaxation": {"source": "a calculated one from the Alexandria database", "space_group": "C2/c", "cell": {"a": 5.562, "b": 16.384, "c": 5.539, "beta": 112.12}, "sites": [["Y", "4e", 0, 0.1642, 0.25], ["Ga", "4e", 0, 0.7401, 0.25], ["Ga", "8f", 0.167, 0.3592, 0.1412], ["Al", "8f", 0.2435, 0.5, 0.4574]]}}, "notes_on_the_results": {"notes": ["No moments survive from a start with parallel spins.", "Its electrons could fill whole bands, but these overlap the next by at least 1.49 eV."]}, "run_times": {"relaxation_and_ground_state": ["The learned potential PET-MAD, first guess at the structure, which DFT may not use (12 atoms): 11 s on 4 vCPUs (AMD EPYC).", "r²SCAN single point, 2 runs (12 atoms): 16 s (162 k-points, light settings) and 20 s (48 k-points, spin-polarised) on 4 vCPUs (Intel Xeon).", "r²SCAN single point, 2 runs (12 atoms): 10 s (162 k-points, spin-polarised, light settings) and 14 s (360 k-points) on 16 vCPUs (Intel Xeon).", "r²SCAN relaxation (12 atoms, 192 k-points, 8 steps): 25 s on 16 vCPUs (Intel Xeon).", "r²SCAN single point with band energies (12 atoms, 224 k-points, bands at 293 k-points): 24 s on 16 vCPUs (Intel Xeon).", "Together these used 23 vCPU-minutes."]}}